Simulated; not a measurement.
{"formula": "Zr2Zn15Al2", "space_group": "R-3m", "property": "relaxed structure and formation energy", "method": {"name": "r²SCAN", "program": "dft", "known_error": "On alloys and other crystals with few anions or none in our tests, it missed measured formation enthalpies by 0.05 eV per atom and volumes by 1.5% on average. Its competing phases and elements may have used any of our builds. Put on one zero, their energies agreed within 0.13 meV per atom in nine of ten, but about one magnetic run in fifty ended in another state."}, "notes": ["A learned potential took the relaxation's first steps, and DFT finished it. No distortion of lower symmetry was looked for, except any that an order of spins or orbitals brings, so the crystal may be unstable against one.", "The hull is built from a list of measured and predicted phases of these elements, in the same method. Most of those were relaxed by a learned potential and then loosely by DFT, which in a few left the potential's cell as it was.", "In our tests the cohesive energies of 22 transition metals missed by 0.4 eV per atom on average, and a compound carries its elements' errors in proportion.", "The states at the Fermi level are averaged over about 0.1 eV.", "A label such as Zn1 counts that element's sites, in the structure's order.", "The formation energy is relative to ω-Zr (lower in r²SCAN than its usual form), hcp Zn and fcc Al.", "Our list of phases has no other structure of this formula, so none was compared."], "values": {"formation_energy_eV_per_atom": -0.169, "energy_above_hull_meV_per_atom": 43, "cohesive_energy_eV_per_atom": 2.31, "band_gap_eV": 0.0, "states_at_fermi_level_per_eV_per_atom": 0.26, "unenhanced_sommerfeld_coefficient_mJ_per_K2_per_mol_of_atoms": 0.61, "density_g_per_cm3": 7.14, "volume_Å3_per_atom": 14.9, "magnetic_order": "none", "dimensions_of_bonding": 3, "is_polar": false, "nearest_neighbours_Å": {"Zn–Zn": 2.46, "Al–Al": 2.63, "Zr–Al": 3.0}, "neighbours": {"Zr": "1 Al at 3.00 Å and 18 Zn at 3.05 to 3.34 Å", "Zn1": "8 Zn (4 at 2.52 and 4 at 2.59 Å), 2 Al at 2.66 Å and 2 Zr at 3.34 Å [icosahedron]", "Zn2": "8 Zn (2 at 2.52, 2 at 2.59 and 4 at 2.69 Å), 2 Al at 2.99 Å and 2 Zr at 3.05 Å", "Zn3": "8 Zn (2 at 2.46, 4 at 2.59 and 2 at 2.69 Å), 1 Al at 2.81 Å and 3 Zr (1 at 3.08 and 2 at 3.31 Å) [distorted icosahedron]", "Al": "1 Al at 2.63 Å, 12 Zn (3 at 2.66, 3 at 2.81 and 6 at 2.99 Å) and 1 Zr at 3.00 Å"}, "lowest_mixture_of_other_formulas": [{"formula": "ZrZn12", "space_group": "I4/mmm", "share_of_atoms": 0.684, "formation_energy_eV_per_atom": -0.151, "structure_is_from": "Alexandria"}, {"formula": "ZrZnAl2", "space_group": "P4/mmm", "share_of_atoms": 0.21, "formation_energy_eV_per_atom": -0.516, "structure_is_from": "the Materials Project"}, {"formula": "Zn", "share_of_atoms": 0.105}], "energy_above_that_mixture_meV_per_atom": 43}, "structure": {"cell": {"a": 8.763, "c": 12.77}, "sites": [["Zr", "6c", 0, 0, 0.338], ["Zn", "9d", 0.5, 0, 0.5], ["Zn", "18f", 0.3065, 0, 0], ["Zn", "18h", 0.1603, 0.8397, 0.486], ["Al", "6c", 0, 0, 0.103]], "relaxed_in": "r²SCAN", "before_relaxation": {"source": "a calculated one from the Alexandria database", "space_group": "R-3m", "cell": {"a": 8.875, "c": 12.953}, "sites": [["Zr", "6c", 0, 0, 0.337], ["Zn", "9d", 0.5, 0, 0.5], ["Zn", "18f", 0.3072, 0, 0], ["Zn", "18h", 0.1596, 0.8404, 0.485], ["Al", "6c", 0, 0, 0.1029]]}}, "notes_on_the_results": {"notes": ["No lower state came from starting with parallel or opposed spins.", "Its electrons could fill whole bands, but these overlap the next by at least 0.81 eV."]}, "run_times": {"relaxation_and_ground_state": ["The learned potential PET-MAD, first guess at the structure, which DFT may not use (19 atoms): 12 s on 4 vCPUs (Intel Xeon).", "r²SCAN single point, 7 runs (19 atoms): from 10 s (112 k-points, light settings) to 41 s (112 k-points, spin-polarised, light settings) on 4 vCPUs (Intel Xeon), summing to 3.2 min.", "r²SCAN single point, 5 runs: from 12 s (38 atoms, 56 k-points, spin-polarised, light settings) to 18 s (38 atoms, 4×4×4 k-mesh, spin-polarised, light settings) on 16 vCPUs, summing to 76 s.", "r²SCAN relaxation (19 atoms, 175 k-points, 5 steps): 15 s on 16 vCPUs (Intel Xeon).", "r²SCAN single point with band energies (19 atoms, 175 k-points, bands at 98 k-points): 34 s on 16 vCPUs (Intel Xeon).", "Together these used 47 vCPU-minutes."]}}